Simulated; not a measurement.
{"step": "MoO2Cl2* + H* → MoO2Cl* + HCl*", "face": "Mo₃Si(110)", "about": "Part of a network of reactions for the thermal atomic layer deposition of Mo3Si on itself. The slab was cut from the crystal at rev-vdW-DF2's lattice (a = 4.891 Å), and is 6.7 Å thick, with its lowest 44% of atoms held and Si outermost. In rev-vdW-DF2 it had the lowest surface energy of 15 endings of 5 low-index faces that aren't polar, each in its smallest cell, at chemical potentials midway between those of the film's equilibria with its two neighbouring solids. In rev-vdW-DF2's tests of this slab with Cl, CO and an adatom, a finer k-mesh than the energies' moved an energy of adsorption by up to 0.008 eV (0.5%), a wider cell (where the site was the same) by 0.005 eV (0.3%), and more held layers by 0.05 eV (3.1%), where the percentages are of those energies' mean size.", "method": "Plane-wave PAW DFT in our DFT code. rev-vdW-DF2 made the structures and vibrations, from starts that learned potentials proposed, and r²SCAN+rVV10, optB88-vdW and RPBE are single points on those structures. optB88-vdW is close kin to rev-vdW-DF2, so their agreement shows little, and RPBE has no dispersion, so it binds large fragments too weakly. A star marks what is adsorbed. Each fragment is alone in its cell on a clean face, where a film that grows is crowded and rough. Energies are electronic, with no zero-point energy unless they say so. The slab is Mo48Si24, with its lowest 32 atoms held, in a cell of 1.35 nm² by 22.5 Å, with a dipole correction. Its k-mesh is 2×2 shifted for structures and 3×3 shifted for energies, which are extrapolated from a Gaussian smearing of 0.2 eV. Each energy had a search for lower electronic states. rev-vdW-DF2's also tested for a magnet, and the other methods have spin only where it found one. Wavenumbers are with the slab held still, so by the reduced mass the stretch of a bond to one of its atoms is too low, by up to about half where that atom is much the lighter. Reactants and products are each at their lowest found, and apart, from runs that aren't among those timed here. For a metal complex that any cycle doses, a whole silane, H2, O2, O3 and N2O, that is only among the forms in which it lands from the gas. Atoms count as bonded within 1.22 times the sum of their covalent radii plus 0.1 Å, and hollows of different stacking aren't told apart.", "search": "The learned potential PET-MAD began 18 scans and 40 guesses with the bonds half made, and refined the lowest, which it also tried at 24 other places. Another learned potential climbed from 32 copies of the lowest tops. DFT tried 1 of the lowest paths, and a lower one may exist. Moves between sites and conformers are taken to be faster than the step. One calculator jumped between all these structures, which is the likely cause of any warning on its trajectory's energy.", "known_errors": ["Against 15 barriers of small molecules on Ru, Rh, Ir and NiAl, derived from measurements (three are those of functionals that match molecular beams, one of them RPBE), the mean absolute error was 0.41 eV (46% of the mean size) in rev-vdW-DF2, 0.50 (55%) in r²SCAN+rVV10, 0.35 (39%) in optB88-vdW and 0.16 (18%) in RPBE. On average rev-vdW-DF2 put the 7 from the gas 0.56 eV (77%) too low, the 5 splittings on the surface 0.29 eV (31%) too low and the 3 recombinations 0.28 eV (22%) too high. In rev-vdW-DF2, 29 differences between them of over 0.2 eV (0.87 on average) were 58% off, and 86% had the right sign. So rev-vdW-DF2 missed our pass mark (0.2 eV and 25%, with differences under 50% off and 85% right in sign). RPBE met it. Trends between faces are barely tested. No measured case had a halogen, a precursor or a large ligand, or was on Mo or a silicide.", "In all 26 whole reactions that were checked against tabulated enthalpies (of metal halides, carbonyls and RuO₄), all four methods put the way from the gaseous precursor to the film too far uphill, by a mean 1.6 to 1.9 eV a molecule (47% to 57% of the mean size). Their spread doesn't show this error, and how it's shared among the steps is unknown.", "A random 162 steps were searched again on PET-MAD alone, about three times as hard and from another seed. In rev-vdW-DF2 its top was over 0.1 eV lower (about 14% of a typical barrier) in 24, and that much higher in 11. Only 10 of the lower ones were converged saddles that lead to the products, and those were at most 0.5 eV lower.", "As a test of the program alone, VASP made r²SCAN+rVV10 single points on the same structures for 1099 steps of smaller fragments without spin. Its barriers differed from our DFT code's by a mean 0.004 eV (0.6% of their mean size), and by at most 0.03."], "outcome": "The top is a saddle that was converged on DFT's forces, with a negative curvature along its mode. DFT relaxations from its two sides gave the structures before and after it. Those could stop at 0.05 eV/Å, so either may be a shelf and no true minimum.", "top_above_the_reactants_eV": {"rev-vdW-DF2": 1.17, "r²SCAN+rVV10": 1.18, "optB88-vdW": 1.18, "RPBE": 0.72, "range": "0.46 eV, 43% of their mean size (0.01 eV without RPBE)"}, "reaction_energy_eV": {"rev-vdW-DF2": 0.74, "r²SCAN+rVV10": 0.75, "optB88-vdW": 0.72, "RPBE": 0.14, "range": "0.61 eV, 104% of their mean size (0.03 eV without RPBE)", "signs": "agree"}, "rates": {"about": "By transition-state theory, at kT/h over the highest in free energy of the top and the two sides, with no tunnelling, diffusion or count of equivalent paths. Where two fragments meet, a constant is per site, and is to be multiplied by both coverages. The adsorbate's atoms vibrate harmonically on a rigid slab, with imaginary modes and those under 50 cm⁻¹ raised to that, which understates the entropy of what is loosely bound.", "°C": [200, 300, 400], "forward": {"rev-vdW-DF2_zero_point_change_to_the_top_eV": -0.11, "rev-vdW-DF2_prefactor_over_the_top_at_300_°C_per_s": "3.2e+13", "log10_rate_constant_per_s": {"rev-vdW-DF2": [2.1, 4.2, 5.7], "r²SCAN+rVV10": [2.0, 4.1, 5.6], "optB88-vdW": [2.0, 4.1, 5.6], "RPBE": [6.9, 8.1, 9.0], "range": [4.9, 4.0, 3.4], "range_without_RPBE": [0.1, 0.1, 0.1]}}, "backward": {"rev-vdW-DF2_zero_point_change_to_the_top_eV": -0.09, "rev-vdW-DF2_prefactor_over_the_top_at_300_°C_per_s": "4.8e+11", "log10_rate_constant_per_s": {"rev-vdW-DF2": [8.1, 8.7, 9.2], "r²SCAN+rVV10": [8.1, 8.7, 9.1], "optB88-vdW": [7.7, 8.4, 8.9], "RPBE": [6.4, 7.3, 8.0], "range": [1.7, 1.4, 1.2], "range_without_RPBE": [0.4, 0.3, 0.3]}}}, "in_rev-vdW-DF2": {"apart": {"MoO2Cl2*": "Mo to 3 Mo and 3 Si; Cl to 1 Mo (×2); O to 1 Mo and 1 Si (×2)", "H*": "H to 3 Mo", "MoO2Cl*": "Mo to 3 Mo and 2 Si; O to 1 Mo and 1 Si; O to 1 Si", "HCl*": "no bond to the slab"}, "along_the_path": {"before": {"eV_against_the_top_on_the_structures_mesh": -1.0, "parting_Mo1–Cl2_Å": 2.43, "forming_Cl2–H6_Å": 3.31, "bonded": "Mo to 3 Mo and 2 Si; Cl to 1 Mo (×2); O to 1 Si (×2); H to 1 Mo and 1 Si"}, "top": {"eV_against_the_top_on_the_structures_mesh": 0.0, "parting_Mo1–Cl2_Å": 3.5, "forming_Cl2–H6_Å": 1.5, "bonded": "Mo to 3 Mo and 2 Si; Cl to 1 Mo (×2); O to 1 Si (×2); H to 1 Mo"}, "after": {"eV_against_the_top_on_the_structures_mesh": -0.02, "parting_Mo1–Cl2_Å": 3.59, "forming_Cl2–H6_Å": 1.36, "bonded": "Mo to 3 Mo and 2 Si; Cl to 1 Mo (×2); O to 1 Si (×2)"}}, "at_the_top": {"bonds_to_the_slab_Å": {"Mo1–Si(s)": [2.59, 2.64], "Mo1–Mo(s)": [2.63, 2.73, 3.35], "Cl2–Mo(s)": [2.73], "Cl3–Mo(s)": [2.55], "O4–Si(s)": [1.72], "O5–Si(s)": [1.74], "H6–Mo(s)": [2.14]}, "own_bonds_Å": {"Mo1–Cl3": 2.41, "Mo1–O4": 1.89, "Mo1–O5": 1.86, "Cl2–H6": 1.5}, "bader_charge_e": -1.97, "bader_charges_e": {"Mo1": 1.33, "Cl2": -0.42, "Cl3": -0.52, "O4": -1.28, "O5": -1.22, "H6": 0.13}, "work_function_eV": {"clean": 4.7, "with_it": 5.08}, "d_band_centre_of_the_bonded_atoms_when_clean_eV": -0.34, "largest_move_of_a_slab_atom_Å": 0.23, "wavenumbers_cm-1": "309i 85 87 99 107 135 170 193 213 237 281 306 319 454 491 628 678 952", "structure_Å": "Mo1 0.00 0.00 1.13; Cl2 3.07 1.22 2.28; Cl3 -1.97 -0.95 2.15; O4 -0.05 1.82 1.64; O5 0.97 -1.51 1.63; H6 3.80 2.15 1.35; Mo(s) -1.47 1.44 -1.51; Mo(s) 0.55 0.03 -1.44; Mo(s) -1.92 -1.22 -0.39; Si(s) 0.59 2.38 0.14; Si(s) 0.60 -2.31 0.13; Mo(s) 2.97 1.34 -0.45"}}, "run_times": ["a search for a fragment's poses with the learned potential PET-MAD (77 atoms): 791 s on 16 vCPUs (AMD EPYC).", "a search for a step's saddles with the learned potential PET-MAD (78 atoms): 1,967 s on 16 vCPUs (AMD EPYC).", "rev-vdW-DF2 search for a saddle and its ends in our DFT code, with the learned potential PET-MAD choosing the steps (78 atoms): 652 s on 16 vCPUs (AMD EPYC).", "rev-vdW-DF2 relaxation of a slab in our DFT code (72 atoms): 31 s on 16 vCPUs (AMD EPYC).", "rev-vdW-DF2 single point on a slab in our DFT code, with a search for lower electronic states, 3 runs (72 to 78 atoms): 19 to 347 s each on 16 vCPUs (AMD EPYC).", "r²SCAN+rVV10 single point on a slab in our DFT code, with a search for lower electronic states, 2 runs (72 to 78 atoms): 95 to 188 s each on 16 vCPUs (AMD EPYC).", "optB88-vdW single point on a slab in our DFT code, with a search for lower electronic states, 2 runs (72 to 78 atoms): 30 to 67 s each on 16 vCPUs (AMD EPYC).", "RPBE single point on a slab in our DFT code, with a search for lower electronic states, 2 runs (72 to 78 atoms): 39 to 53 s each on 16 vCPUs (AMD EPYC).", "searches for saddles and their ends with a learned potential, and not DFT (78 atoms): 42 s on one shared H100.", "rev-vdW-DF2 force constants of an adsorbate by finite differences in our DFT code (78 atoms): 629 s on 16 vCPUs (AMD EPYC)."]}